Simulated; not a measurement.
{"formula": "HfZrCu2Ga2", "space_group": "P-6m2", "property": "orbital make-up of the electronic states", "method": {"name": "r²SCAN, with Löwdin's projections of the states", "program": "our DFT code", "known_error": "In our tests on 61 crystals, our DFT code and VASP agreed within 0.05 eV on a centre and 1 point on a share nine times in ten, but another choice of orbitals often changes a share by 10 to 60% of itself, and typically moves a centre by 0.1 eV, or by 0.3 for an early metal's d and 0.7 for a metal's p."}, "notes": ["Our DFT code projects the states on free atoms' orbitals, made orthogonal by Löwdin's method, and our own script averages over energy, so counts and shares are approximate.", "A shell's centre is the mean energy of the middle 80% of its filled states, over all its element's atoms, and its marks are the means around their 10% and 90% points. Its count includes its share of the bonds, so a formally empty shell has one too.", "Energies are from the Fermi level, and states are counted down to −12 eV, or −17 for Hf 5d, Zr 4d, Ga 4s and Ga 4p. A shell may have gaps between its marks, so its centre is a mean and needn't be a level. Weight in a distant band can pull a mark far out, and the centre too.", "Densities of states are of both spins, and are converged to about 5%, except beside narrow peaks and in dips. Those at the Fermi level are averaged over about 0.1 eV, so beside a steep edge they take in its tail.", "The rest of the states lies in shells that aren't named, such as most elements' outer s, or in no orbital, as between the atoms. Most metals' empty p shells aren't projected on, so their neighbours' counts and shares take in part of that weight.", "These states are calculated without spin–orbit coupling, which would split Hf 5d."], "structure": {"cell": {"a": 4.144, "c": 6.572}, "sites": [["Hf", "1a", 0, 0, 0], ["Zr", "1b", 0, 0, 0.5], ["Cu", "2h", "1/3", "2/3", 0.202], ["Ga", "2i", "2/3", "1/3", 0.2689]], "relaxed_in": "r²SCAN", "starting_structure": "a calculated one, made by putting other elements into a structure from the Materials Project or the Crystallography Open Database and relaxing it with the learned potential PET-OMat"}, "values": {"filled_shells": {"Hf 5d": {"electrons_per_atom": 3.1, "centre_eV": -2.42, "lower_mark_eV": -6.1, "upper_mark_eV": -0.5}, "Zr 4d": {"electrons_per_atom": 3.1, "centre_eV": -2.05, "lower_mark_eV": -5.8, "upper_mark_eV": -0.5}, "Cu 3d": {"electrons_per_atom": 9.6, "centre_eV": -3.59, "lower_mark_eV": -4.3, "upper_mark_eV": -2.6}, "Ga 4s": {"electrons_per_atom": 1.2, "centre_eV": -6.92, "lower_mark_eV": -8.8, "upper_mark_eV": -2.7}, "Ga 4p": {"electrons_per_atom": 2.6, "centre_eV": -2.73, "lower_mark_eV": -6.0, "upper_mark_eV": -0.8}}, "states_at_the_fermi_level_per_eV_per_atom": 0.23, "mean_states_per_eV_per_atom_in_ranges_from_the_fermi_level": {"−1.5 to 0 eV": 0.61, "−0.3 to 0 eV": 0.16, "0 to 0.3 eV": 0.37, "0 to 1.5 eV": 0.39}, "shares_at_the_fermi_level_percent": {"Zr 4d": 37, "Hf 5d": 28, "Ga 4p": 16, "Cu 3d": 12, "the rest": 6}, "states_at_the_fermi_level_per_eV_per_atom_of_its_element": {"Hf 5d": 0.39, "Zr 4d": 0.51, "Cu 3d": 0.081, "Ga 4s": 0.003, "Ga 4p": 0.11}}, "ground_state": {"method": "r²SCAN", "program": "our DFT code", "energy_above_hull_meV_per_atom": 0, "magnetic_order": "none"}, "notes_on_the_results": {"notes": ["Within 1.5 eV of the Fermi level the density of states, per eV and atom and averaged over about 0.1 eV, is highest (0.93) at −1.10 eV. It stays above half of that from −1.98 to −0.33 eV, which reaches beyond those 1.5 eV. Within 1.5 eV of the Fermi level it is lowest (0.16) at −0.15 eV."]}, "run_times": {"this_property": ["Our DFT code, r²SCAN single point with density of states (6 atoms, 600 k-points, 3,240-point k-mesh for the density of states): 58 s on 4 vCPUs (AMD EPYC)."]}}